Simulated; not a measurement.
{"formula": "Al", "space_group": "Fm-3m", "property": "relaxed structure and ground state", "method": {"name": "rVV10", "program": "VASP 6.6.1", "in_general": "The crystal is relaxed with density functional theory in VASP, a plane-wave PAW code, using rVV10, a nonlocal van der Waals functional, with spin. DFT starts from a learned potential's guess (PET-MAD or PET-OMat) where that lies near the starting structure, and from the starting structure too where the guess goes far. A few collinear magnetic orders are tried wherever a moment survives, and the relaxation keeps the starting symmetry unless such an order lowers it. All this is at 0 K, for perfectly ordered crystals, without zero-point energy, spin–orbit coupling or a Hubbard U. VASP gives the energies, forces and stresses, and our own optimiser moves the atoms and the cell, with the stress corrected for the finite cutoff."}, "structure": {"cell": {"a": 4.031}, "sites": [["Al", "4a", 0, 0, 0]], "relaxed_in": "rVV10", "starting_structure": "a measured one from the Crystallography Open Database", "before_relaxation": {"space_group": "Fm-3m", "cell": {"a": 4.05}, "sites": [["Al", "4a", 0, 0, 0]]}}, "values": {"volume_Å3_per_atom": 16.37, "density_g_per_cm3": 2.74, "formation_energy_eV_per_atom": 0.0, "band_gap_eV": 0.0, "magnetic_order": "none"}, "measured": ["Measured at 298 K: a = 4.050 Å (Straumanis, Journal of Applied Physics, 1949; COD 9012002). The relaxed volume is 1.4% smaller."], "notes_on_the_results": {"notes": ["Relaxed Al: space group Fm-3m, 1 atom in the primitive cell, 16.37 Å³ per atom, 2.74 g/cm³", "Neighbours: Al has 12 Al at 2.85 Å [cuboctahedron].", "Formation energy: 0.000 eV per atom, from fcc Al (space group Fm-3m).", "Magnetism: no moments survive from a start with parallel spins.", "Band gap (rVV10): none, so it is a metal. The density of states at the Fermi level, averaged over about 0.1 eV, is 0.40 per eV per atom."]}, "run_times": {"this_calculation": ["VASP, rVV10 single point (1 atom, 7×7×7 k-mesh, spin-polarised, light settings): 7 s on 16 vCPUs (Intel Xeon).", "The learned potential PET-OMat, finite-difference Hessian to precondition DFT's relaxation, 2 runs (1 atom): 10 to 12 s each on 4 vCPUs (AMD EPYC).", "VASP, rVV10 relaxation, 2 runs (1 atom): 21 s (19×19×19 k-mesh, 3 steps) and 3.2 min (14×14×14 k-mesh, 2 steps) on 16 vCPUs (AMD EPYC).", "VASP, rVV10 single point with band energies (1 atom, 14×14×14 k-mesh, bands at 199 k-points): 15 s on 16 vCPUs (AMD EPYC).", "Together these used 65 vCPU-minutes."]}}